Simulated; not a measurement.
{"formula": "Hf3Au4Sn4", "space_group": "I-42m", "property": "relaxed structure and formation energy", "method": {"name": "r²SCAN", "program": "our DFT code", "known_error": "On alloys and other crystals with few anions or none in our tests, it missed measured formation enthalpies by 0.05 eV per atom and volumes by 1.5% on average. Its competing phases and elements may have used any of our builds. Put on one zero, their energies agreed within 0.13 meV per atom in nine of ten, but about one magnetic run in fifty ended in another state."}, "notes": ["A learned potential took the relaxation's first steps, and DFT finished it. No distortion of lower symmetry was looked for, except any that an order of spins or orbitals brings, so the crystal may be unstable against one.", "The values with spin–orbit coupling rest on a further run, with no atom moved. All the others leave it out. In our tests on six compounds, our DFT code and VASP differed by 0.01 eV per atom on average in the coupling's effect on the formation energy.", "The hull is built from a list of measured and predicted phases of these elements, in the same method. Most of those were relaxed by a learned potential and then loosely by DFT, which in a few left the potential's cell as it was.", "In our tests the cohesive energies of 22 transition metals missed by 0.4 eV per atom on average, and a compound carries its elements' errors in proportion.", "A label such as Hf1 counts that element's sites, in the structure's order.", "The formation energy is relative to hcp Hf, fcc Au and grey Sn.", "Our list of phases has no other structure of this formula, so none was compared.", "In an intermetallic compound, boride, carbide or silicide of a transition metal, the gap in r²SCAN can be too wide as well as too narrow."], "caution": "Some of these results are doubtful; see the notes after them.", "values": {"formation_energy_eV_per_atom": -0.431, "energy_above_hull_meV_per_atom": 0, "cohesive_energy_eV_per_atom": 4.6, "band_gap_eV": 0.48, "gap_is_direct": false, "least_direct_gap_eV": 1.13, "density_g_per_cm3": 11.32, "volume_Å3_per_atom": 23.98, "magnetic_order": "none", "formation_energy_with_spin_orbit_eV_per_atom": -0.47, "band_gap_with_spin_orbit_eV": 0.5, "least_direct_gap_with_spin_orbit_eV": 1.02, "dimensions_of_bonding": 3, "is_polar": false, "nearest_neighbours_Å": {"Hf–Au": 2.71, "Au–Sn": 2.74}, "neighbours": {"Hf1": "4 Au at 2.71 Å and 6 Sn (4 at 3.21 and 2 at 3.41 Å)", "Hf2": "4 Au at 2.76 Å and 6 Sn (2 at 3.20 and 4 at 3.22 Å)", "Au": "3 Hf (1 at 2.71 and 2 at 2.76 Å) and 4 Sn (1 at 2.74, 1 at 2.79 and 2 at 2.80 Å)", "Sn1": "4 Au at 2.80 Å and 4 Hf (2 at 3.20 and 2 at 3.21 Å)", "Sn2": "4 Au (2 at 2.74 and 2 at 2.79 Å) and 5 Hf (4 at 3.22 and 1 at 3.41 Å)"}, "lowest_mixture_of_other_formulas": [{"formula": "HfAu2", "space_group": "I4/mmm", "share_of_atoms": 0.545, "formation_energy_eV_per_atom": -0.596, "structure_is_from": "the Materials Project"}, {"formula": "HfSn2", "space_group": "P6_222", "share_of_atoms": 0.273, "formation_energy_eV_per_atom": -0.264, "structure_is_from": "the Materials Project"}, {"formula": "Sn", "share_of_atoms": 0.182}], "energy_above_that_mixture_meV_per_atom": -35}, "structure": {"cell": {"a": 6.422, "c": 12.789}, "sites": [["Hf", "2a", 0, 0, 0], ["Hf", "4d", 0, 0.5, 0.25], ["Au", "8i", 0.2374, 0.2374, 0.1283], ["Sn", "4c", 0, 0.5, 0], ["Sn", "4e", 0, 0, 0.2666]], "relaxed_in": "r²SCAN", "before_relaxation": {"source": "a calculated one from the Open Quantum Materials Database", "space_group": "I-42m", "cell": {"a": 6.449, "c": 12.863}, "sites": [["Hf", "2a", 0, 0, 0], ["Hf", "4d", 0, 0.5, 0.25], ["Au", "8i", 0.2387, 0.2387, 0.1275], ["Sn", "4c", 0, 0.5, 0], ["Sn", "4e", 0, 0, 0.266]]}}, "notes_on_the_results": {"notes": ["With a gap as narrow as this crystal's, r²SCAN can put the wrong valley lowest, as it does in Ge.", "The relaxed crystal is itself among the listed phases, one from OQMD.", "No moments survive from a start with parallel spins.", "The band gap is indirect, from the zone-boundary point k = (0.5, 0.5, 0) to the zone-boundary point k = (0, 0, 1). The least direct gap lies at Γ. Here k is in the reciprocal axes of the conventional cell."]}, "run_times": {"relaxation_and_ground_state": ["The learned potential PET-MAD, first guess at the structure, which DFT may not use (11 atoms): 13 s on 4 vCPUs (AMD EPYC).", "Our DFT code, r²SCAN single point, 4 runs (11 atoms): from 13 s (75 k-points) to 19 s (147 k-points) on 4 vCPUs (AMD EPYC), summing to 64 s.", "Our DFT code, r²SCAN relaxation (11 atoms, 75 k-points, 5 steps): 26 s on 4 vCPUs (AMD EPYC).", "Our DFT code, r²SCAN single point with band energies, 2 runs (11 atoms, 5×5×5 k-mesh): 20 s (bands at 10 k-points) and 32 s (bands at 63 k-points) on 4 vCPUs (AMD EPYC).", "Our DFT code, r²SCAN+SOC single point with band energies (11 atoms, 75 k-points, bands at 9 k-points): 20 s on 16 vCPUs (AMD EPYC).", "Together these used 16 vCPU-minutes."]}}